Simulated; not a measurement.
{"formula": "LiP5", "space_group": "Pna2_1", "property": "large polarons", "method": {"name": "r²SCAN, by Fröhlich's model and Feynman's solution of it, from the band masses, the Born charges and the vibrations at Γ", "program": "dft", "known_error": "In our tests on six simple semiconductors and halides, the electrons' coupling lay within 20% of the value that follows from measurements in five (listed by Devreese, arXiv:cond-mat/0004497) and was half of it in CuCl (whose measured phonon we took from memory), and holes, edges of d or f bands and compounds of Pb, Bi or Po weren't tested."}, "notes": ["Masses are in electron masses, at the polar phonons' energy from each band edge, and α is the Fröhlich coupling. The model leaves out short-range forces, which can trap a carrier whatever its α.", "Here k is in the reciprocal vectors of the cell that is given.", "The remaining notes are on the crystal's structure and ground state.", "The gap in r²SCAN is typically 20 to 30% too narrow, by our tests."], "caution": "Some of these results are doubtful; see the notes after them.", "values": {"electron_frohlich_coupling": 0.603, "electron_polaron_binding_meV": 13, "electron_polaron_mass_m_e": 0.45, "hole_frohlich_coupling": 0.696, "hole_polaron_binding_meV": 15, "hole_polaron_mass_m_e": 0.68, "mean_longitudinal_polar_phonon_meV": 21}, "structure": {"cell": {"a": 10.52, "b": 6.689, "c": 6.588}, "sites": [["Li", "4a", 0.0781, 0.0373, 0], ["P", "4a", 0.0854, 0.5836, 0.3738], ["P", "4a", 0.0927, 0.5953, 0.858], ["P", "4a", 0.1304, 0.1105, 0.6306], ["P", "4a", 0.1915, 0.4459, 0.1154], ["P", "4a", 0.1919, 0.4214, 0.6154]], "relaxed_in": "r²SCAN", "starting_structure": "a measured one from the Crystallography Open Database"}, "ground_state": {"method": "r²SCAN", "program": "dft", "energy_above_hull_meV_per_atom": 13, "magnetic_order": "none"}, "notes_on_the_results": {"notes": ["ε∞ is 9.45 and ε₀ is 14.1, and 1/ε∞ − 1/ε₀, as a mean over directions, is 0.0336. The longitudinal polar modes that screen most lie between 12 and 46 meV. One mean stands for them only roughly.", "Electrons, at a point near k = (0.21, 0.36, 0): the conductivity mass is 0.41, and α uses ⟨√m⟩² = 0.43. Summed over the polar modes, α is 0.60, and with a mean phonon of 21 meV the length √(ħ/2mω) is 20.5 Å. The polaron is bound by 12.6 meV, and its mass is 0.45. At 0.13 Å⁻¹ from this edge the band is still within 0.02 eV of it, where even the heaviest fitted mass would put it 0.09 eV away. So the band is flatter along that way than the model takes it to be, or has another valley there, and these carriers' values are rough.", "Holes, at a point near k = (0.24, 0.35, 0): the conductivity mass is 0.59, and α uses ⟨√m⟩² = 0.63. Summed over the polar modes, α is 0.70, and with a mean phonon of 21 meV the length √(ħ/2mω) is 17.1 Å. The polaron is bound by 14.5 meV, and its mass is 0.68. With the band's anisotropy, the coupling is taken to add to the polaron's mass as α = 0.78 would in a round band."]}, "run_times": {"this_property": ["r²SCAN DFPT Γ-point phonons, permittivity and Born charges with their ground state (24 atoms, 36 k-points, further k-points of its own for the field's response): 2.0 min on 16 vCPUs (AMD EPYC).", "r²SCAN single point with band energies, 2 runs (24 atoms, 24 k-points, bands at 197 k-points): 31 to 34 s each on 16 vCPUs (AMD EPYC).", "r²SCAN single point with band energies, 3 runs (24 atoms, 24 k-points): from 11 s (bands at 1 k-point) to 15 s (bands at 7 k-points) on 4 vCPUs (AMD EPYC), summing to 39 s.", "Together these used 52 vCPU-minutes."]}}